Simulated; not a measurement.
{"formula": "HfO2", "space_group": "P2_1/c", "property": "relaxed structure and ground state", "method": {"name": "PBE+D3", "program": "dft", "in_general": "The crystal is relaxed with density functional theory in a plane-wave PAW code, using PBE+D3, with spin. That is PBE, a GGA functional, with the D3(BJ) correction for dispersion forces. DFT starts from a learned potential's guess (PET-MAD or PET-OMat) where that lies near the starting structure, and from the starting structure too where the guess goes far. A few collinear magnetic orders are tried wherever a moment survives, and the relaxation keeps the starting symmetry unless such an order lowers it. All this is at 0 K, for perfectly ordered crystals, without zero-point energy, spin–orbit coupling or a Hubbard U."}, "values": {"volume_Å3_per_atom": 11.63, "density_g_per_cm3": 10.02, "formation_energy_eV_per_atom": -3.528, "band_gap_eV": 4.04, "least_direct_gap_eV": 4.12, "magnetic_order": "none"}, "structure": {"cell": {"a": 5.127, "b": 5.202, "c": 5.306, "beta": 99.51}, "sites": [["Hf", "4e", 0.2234, 0.0425, 0.2918], ["O", "4e", 0.0528, 0.7419, 0.5208], ["O", "4e", 0.4294, 0.1644, 0.658]], "relaxed_in": "PBE+D3", "starting_structure": "a measured one from the Crystallography Open Database", "before_relaxation": {"space_group": "P2_1/c", "cell": {"a": 5.118, "b": 5.186, "c": 5.284, "beta": 99.35}, "sites": [["Hf", "4e", 0.2245, 0.0397, 0.292], ["O", "4e", 0.0513, 0.7419, 0.5199], ["O", "4e", 0.4258, 0.1684, 0.6533]]}}, "measured": ["Measured at an unlisted temperature: a = 5.118 Å, b = 5.186 Å, c = 5.284 Å and β = 99.35° (Journal of Solid State Chemistry 179, 512, 2006; COD 1528988). The relaxed volume is 0.9% larger. In the measured cell, the relaxed fractional coordinates put every atom within 0.04 Å of its measured place."], "notes_on_the_results": {"notes": ["Relaxed HfO₂: space group P2_1/c, 12 atoms in the primitive cell, 11.63 Å³ per atom, 10.02 g/cm³", "Neighbours: Hf has 7 O at 2.05 to 2.25 Å. O1 has 4 Hf at 2.15 to 2.25 Å. O2 has 3 Hf (1 at 2.05, 1 at 2.06 and 1 at 2.15 Å). The shortest Hf–Hf distance is 3.32 Å.", "Formation energy: −3.528 eV per atom, from hcp Hf (space group P6_3/mmc) and O₂ molecules.", "Magnetism: no moments survive from a start with parallel spins.", "Band gap (PBE+D3): 4.04 eV, indirect, from Γ to the zone-boundary point k = (0.5, 0, 0). The least direct gap is 4.12 eV, at a point near k = (0.46, 0, 0.12). Here k is in the reciprocal axes of the conventional cell."]}, "run_times": {"this_calculation": ["PBE+D3 single point, 2 runs (12 atoms): 15 s (280 k-points) and 22 s (72 k-points, spin-polarised) on 4 vCPUs (Intel Xeon).", "PBE+D3 relaxation (12 atoms, 72 k-points, 8 steps): 54 s on 4 vCPUs (Intel Xeon).", "PBE+D3 single point with band energies, 3 runs (12 atoms, 72 k-points): from 8 s (bands at 20 k-points) to 24 s (bands at 147 k-points) on 4 vCPUs (Intel Xeon), summing to 42 s.", "s-dftd3, D3 dispersion energies at several volumes (12 atoms): 1 s on 4 vCPUs (AMD EPYC).", "Together these used 8.9 vCPU-minutes."]}}